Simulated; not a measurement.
{"formula": "BaCuCo2F8", "space_group": "P-1", "property": "Bader charges", "method": {"name": "r²SCAN+U (U = 2.3 eV on Co), with Bader's analysis of the density", "program": "our DFT code", "known_error": "In our tests on over 100 crystals, our DFT code's and VASP's mean charges of an element differed by 0.01 e in the median, and by about 0.3 e at most, in perchlorates, where our DFT code's match a calculation with all the electrons."}, "notes": ["Sites are numbered by element in the order of the structure's list, and are given only where an element's atoms differ by 0.05 e or more.", "A Bader charge is not an oxidation state: in a salt it's usually smaller, and in an alloy it also counts how the atoms share the space.", "Our own script averages the atoms' charges, and gives any maximum of the density on a bond between two like atoms of a non-metal or metalloid to those atoms.", "The remaining notes are on the crystal's structure and ground state.", "r²SCAN+U can choose the wrong magnetic order, or give one to a crystal that really has none."], "caution": "The crystal's structure or ground state is in some doubt; see the notes after the results.", "values": {"mean_charges_e": {"Ba": 1.75, "Cu": 1.43, "Co": 1.52, "F": -0.78}, "charges_of_unlike_sites_e": {"F1": -0.76, "F2": -0.77, "F3": -0.77, "F4": -0.81}, "mean_basin_volumes_Å3": {"Ba": 24.9, "Cu": 9.4, "Co": 11.2, "F": 14.5}}, "structure": {"cell": {"a": 4.56, "b": 5.133, "c": 7.534, "alpha": 94.64, "beta": 91.17, "gamma": 96.55}, "sites": [["Ba", "1a", 0, 0, 0], ["Cu", "1b", 0, 0, 0.5], ["Co", "2i", 0.4742, 0.5317, 0.6934], ["F", "2i", 0.1356, 0.2273, 0.3235], ["F", "2i", 0.1517, 0.2426, 0.7102], ["F", "2i", 0.3568, 0.717, 0.4836], ["F", "2i", 0.4392, 0.7282, 0.9227]], "relaxed_in": "r²SCAN+U (U = 2.3 eV on Co)", "starting_structure": "a calculated one from the Alexandria database"}, "ground_state": {"method": "r²SCAN+U", "program": "our DFT code", "energy_above_hull_meV_per_atom": 109, "magnetic_order": "antiferromagnetic"}, "notes_on_the_results": {"notes": ["The remaining notes are on the crystal's structure and ground state.", "The crystal has moments on Cu, which has no U, and in our tests on such compounds the gap in r²SCAN+U was typically a third of HSE06's."]}, "run_times": {"this_property": ["Our DFT code, r²SCAN+U single point with Bader charges (24 atoms, 128 k-points, spin-polarised): 73 s on 16 vCPUs (AMD EPYC)."]}}